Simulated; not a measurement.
{"material": "amorphous Mo₅₄Fe₄₀P₆", "nominal_atomic_percent": {"Fe": 40.0, "Mo": 54.0, "P": 6.0}, "how_its_cells_were_made": "The learned potential PET-OMat-S 1.0 cooled 6 melts of about 100 atoms (starting temperature 1900 to 2300 K) at 21 to 25 K/ps, with its pressure corrected to DFT's, to 45% of their starting temperature, and then to 300 K in a few ps. VASP, in r²SCAN at one k-point, with collinear spin from a ferromagnetic start, then relaxed each glass's atoms and volume at 0 K. So fast a quench leaves more disorder than a real glass has, and the composition may really crystallise or unmix.", "cell": "Number 5 of 6. One cell's values scatter about the glass's.", "atoms_in_the_cell": {"Fe": 40, "Mo": 54, "P": 6}, "structure": {"method": "A learned potential's quench, relaxed in r²SCAN by VASP.", "cubic_cell_side_angstrom": 11.2, "positions_angstrom": {"Fe": [[5.59, 8.91, 8.63], [3.87, 8.79, 1.5], [1.31, 10.63, 4.33], [10.08, 8.92, 1.33], [0.91, 8.72, 5.73], [3.96, 4.77, 1.42], [3.19, 8.78, 7.37], [10.55, 6.45, 9.06], [8.72, 2.83, 4.85], [2.56, 2.87, 1.41], [8.92, 5.35, 4.08], [6.84, 4.24, 5.24], [10.29, 6.47, 2.26], [10.45, 10.72, 6.06], [7.91, 9.23, 9.46], [1.07, 10.42, 7.69], [10.14, 7.38, 4.81], [5.12, 2.39, 8.31], [5.59, 4.65, 9.02], [0.31, 1.73, 7.97], [2.75, 4.68, 5.59], [1.41, 8.13, 8.79], [9.72, 2.21, 9.74], [8.99, 7.07, 11.12], [4.3, 3.7, 3.76], [2.77, 6.85, 0.74], [3.19, 10.17, 9.44], [6.16, 4.71, 0.26], [6.59, 2.75, 10.18], [1.29, 2.95, 10.15], [4.94, 0.73, 10.25], [8.3, 5.31, 1.36], [4.96, 10.83, 2.26], [4.96, 4.17, 6.76], [3.0, 10.78, 6.08], [5.29, 6.91, 1.1], [8.32, 0.27, 4.84], [2.72, 7.22, 5.6], [3.76, 8.01, 10.12], [6.8, 0.77, 0.73]], "Mo": [[8.04, 7.52, 2.59], [7.63, 3.51, 7.75], [7.28, 0.75, 9.06], [0.37, 7.05, 0.14], [10.82, 1.4, 4.15], [5.66, 10.8, 4.85], [10.98, 3.86, 5.81], [6.38, 6.97, 10.04], [5.4, 8.51, 6.13], [10.74, 4.07, 8.34], [8.29, 4.94, 9.74], [1.62, 9.29, 0.17], [9.98, 8.45, 7.26], [2.83, 0.67, 0.38], [9.28, 1.66, 6.94], [5.6, 9.65, 11.12], [10.04, 9.73, 3.7], [8.41, 2.84, 0.54], [0.76, 5.85, 4.27], [3.43, 9.13, 4.22], [6.66, 1.69, 6.31], [0.01, 2.17, 0.98], [3.24, 1.14, 3.46], [9.13, 5.73, 6.7], [6.18, 5.35, 2.9], [8.89, 1.27, 2.55], [7.98, 8.9, 5.12], [1.81, 5.52, 9.65], [4.92, 11.09, 7.62], [9.83, 10.96, 8.6], [5.11, 2.44, 1.37], [7.57, 10.29, 7.15], [3.33, 6.42, 3.17], [9.19, 11.2, 0.1], [10.49, 8.99, 9.92], [3.83, 3.25, 10.39], [1.17, 8.11, 2.81], [2.78, 1.29, 8.58], [10.33, 3.8, 2.77], [0.91, 6.21, 7.06], [1.77, 3.33, 3.72], [4.08, 2.0, 5.83], [0.64, 0.37, 10.21], [3.97, 6.43, 8.0], [0.22, 10.98, 1.91], [1.24, 5.02, 1.65], [4.83, 6.03, 5.19], [5.68, 8.23, 3.35], [1.5, 1.63, 5.86], [6.24, 1.77, 3.58], [10.5, 4.62, 11.11], [7.45, 10.25, 2.57], [6.63, 6.36, 7.32], [2.29, 3.73, 7.78]], "P": [[7.2, 6.62, 4.87], [2.5, 10.31, 2.31], [4.19, 5.74, 10.47], [7.82, 3.56, 2.87], [8.5, 7.21, 8.73], [7.86, 8.99, 0.5]]}}, "density": {"method": "The volume that VASP's r²SCAN gave after the learned potential's quench.", "known_error": "Against 31 measured amorphous metals it was 3% high on average, and its root-mean-square error in a change was 9%.", "g_per_cm3": 8.98}}